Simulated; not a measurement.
{"formula": "C9H5ClN2O2", "space_group": "P-1", "property": "relaxed structure and formation energy", "method": {"name": "r²SCAN+rVV10", "program": "dft", "known_error": "On molecular and organic crystals with hydrogen in our tests, none with a Hubbard U, it put 14 formation energies 0.1 eV per atom below their measured enthalpies, and made volumes 5% too small, on average. Its competing phases and elements may have used any of our builds. Put on one zero, their energies agreed within 0.13 meV per atom in nine of ten, but about one magnetic run in fifty ended in another state."}, "notes": ["The hull is built from a list of measured and predicted phases of these elements, in the same method. Most of those were relaxed by a learned potential and then loosely by DFT, which in a few left the potential's cell as it was.", "The formation energy leaves out zero-point energy, which matters with so much hydrogen.", "The cohesive energy is relative to free atoms, and not to free molecules.", "An organic compound can lie far above the hull and still keep, since its bonds change only over high barriers.", "The groups are judged by their atoms' distances, and leave out bonds to metals.", "A label such as C1 counts that element's sites, in the structure's order.", "The formation energy is relative to graphite, H₂ molecules, O₂ molecules, N₂ molecules and Cl₂ molecules.", "Our list of phases has no other structure of this formula, so none was compared.", "In a crystal of molecules, the gap in r²SCAN+rVV10 was typically 35 to 45% narrower than by G₀W₀ in our tests."], "values": {"formation_energy_eV_per_atom": -0.123, "energy_above_hull_meV_per_atom": 359, "cohesive_energy_eV_per_atom": 5.26, "band_gap_eV": 2.66, "gap_is_direct": true, "least_direct_gap_eV": 2.66, "density_g_per_cm3": 1.79, "volume_Å3_per_atom": 10.17, "magnetic_order": "none", "covalent_groups_of_non_metals_per_formula_unit": {"C9H5ClN2O2": 1}, "dimensions_of_bonding": 0, "is_polar": false, "nearest_neighbours_Å": {"C–H": 1.08, "C–N": 1.3, "C–C": 1.35, "C–O": 1.35, "C–Cl": 1.73}, "neighbours": {"C1": "1 H at 1.09 Å, 1 N at 1.34 Å and 1 C at 1.39 Å (N–C–C 122°)", "C2": "2 C at 1.35 and 1.42 Å and 1 O at 1.36 Å", "C3": "3 C (1 at 1.39 and 2 at 1.42 Å)", "C4": "1 H at 1.08 Å, 1 N at 1.30 Å and 1 O at 1.36 Å (N–C–O 115°)", "C5": "2 C at 1.35 and 1.48 Å and 1 N at 1.38 Å", "C6": "1 N at 1.32 Å, 1 O at 1.35 Å and 1 C at 1.42 Å", "C7": "2 C at 1.39 Å (120° apart) and 1 Cl at 1.73 Å", "C8": "1 H at 1.09 Å and 2 C at 1.39 Å (C–C–C 118°)", "C9": "2 H at 1.09 and 1.10 Å (108° apart), 1 O at 1.45 Å and 1 C at 1.48 Å (O–C–C 111°)", "H1, H2, H3, H4 and H5": "1 C at 1.08 to 1.10 Å", "O1 and O2": "2 C at 1.35 to 1.45 Å (104 to 123° apart)", "N1 and N2": "2 C at 1.30 to 1.38 Å (104 to 119° apart)", "Cl": "1 C at 1.73 Å"}, "lowest_mixture_of_other_formulas": [{"formula": "C", "share_of_atoms": 0.395}, {"formula": "NH4Cl", "space_group": "P-43m", "share_of_atoms": 0.316, "formation_energy_eV_per_atom": -0.706, "structure_is_from": "the Materials Project"}, {"formula": "C3H3O3N3", "space_group": "C2/c", "share_of_atoms": 0.21, "formation_energy_eV_per_atom": -0.711, "structure_is_from": "the Materials Project"}, {"formula": "CO2", "space_group": "Pa-3", "share_of_atoms": 0.079, "formation_energy_eV_per_atom": -1.384, "structure_is_from": "the Materials Project"}], "energy_above_that_mixture_meV_per_atom": 359}, "measured": ["Measured at an unlisted temperature: a = 6.615 Å, b = 7.022 Å, c = 9.644 Å, α = 82.13°, β = 76.88° and γ = 71.86° (Organic & biomolecular chemistry, 2016; COD 7155013). The relaxed volume is 6.6% smaller. In the measured cell, the relaxed fractional coordinates put every atom but H within 0.11 Å of its measured place, and every H within 0.26 Å. A measured place of H is often rough, above all where it was found with X-rays, which hardly see H and put it too near the atom that it is bonded to.", "Measured: volume 10.95 Å³/atom (293 K, diffraction).", "Measured: volume 10.88 Å³/atom (293 K, diffraction)."], "structure": {"cell": {"a": 6.562, "b": 6.68, "c": 9.586, "alpha": 82.83, "beta": 75.97, "gamma": 71.61}, "sites": [["C", "2i", 0.0263, 0.1745, 0.2924], ["C", "2i", 0.0364, 0.7035, 0.1322], ["C", "2i", 0.0396, 0.7448, 0.9824], ["C", "2i", 0.1166, 0.6275, 0.3398], ["C", "2i", 0.1482, 0.2866, 0.7651], ["C", "2i", 0.1684, 0.2177, 0.052], ["C", "2i", 0.1828, 0.7885, 0.7315], ["C", "2i", 0.2186, 0.7483, 0.8709], ["C", "2i", 0.3675, 0.2289, 0.7994], ["H", "2i", 0.0574, 0.1442, 0.4005], ["H", "2i", 0.2252, 0.5766, 0.414], ["H", "2i", 0.3809, 0.7198, 0.8922], ["H", "2i", 0.4719, 0.0721, 0.7649], ["H", "2i", 0.4541, 0.3436, 0.75], ["O", "2i", 0.21, 0.6485, 0.1979], ["O", "2i", 0.3502, 0.2303, 0.9532], ["N", "2i", 0.0954, 0.3353, 0.6321], ["N", "2i", 0.1988, 0.1785, 0.1849], ["Cl", "2i", 0.4016, 0.7874, 0.5873]], "relaxed_in": "r²SCAN+rVV10", "before_relaxation": {"source": "a measured one from the Crystallography Open Database", "space_group": "P-1", "cell": {"a": 6.615, "b": 7.022, "c": 9.644, "alpha": 82.13, "beta": 76.88, "gamma": 71.86}, "sites": [["C", "2i", 0.024, 0.1737, 0.2944], ["C", "2i", 0.0358, 0.7023, 0.128], ["C", "2i", 0.0407, 0.7453, 0.9774], ["C", "2i", 0.1103, 0.6225, 0.3358], ["C", "2i", 0.1436, 0.2867, 0.7738], ["C", "2i", 0.1635, 0.2172, 0.0593], ["C", "2i", 0.1803, 0.79, 0.7322], ["C", "2i", 0.216, 0.7493, 0.8694], ["C", "2i", 0.3591, 0.2268, 0.8102], ["H", "2i", 0.0436, 0.145, 0.3883], ["H", "2i", 0.1896, 0.5823, 0.4083], ["H", "2i", 0.3537, 0.7253, 0.8886], ["H", "2i", 0.438, 0.0927, 0.7805], ["H", "2i", 0.4395, 0.318, 0.7594], ["O", "2i", 0.2093, 0.6424, 0.1956], ["O", "2i", 0.3433, 0.2291, 0.9615], ["N", "2i", 0.0881, 0.3396, 0.639], ["N", "2i", 0.1968, 0.178, 0.1905], ["Cl", "2i", 0.3952, 0.7921, 0.5908]]}}, "notes_on_the_results": {"notes": ["DFT reaches this structure both by itself and after a learned potential has taken the relaxation's first steps. No distortion of lower symmetry was looked for, except any that an order of spins or orbitals brings, so the crystal may be unstable against one.", "Its volume ends 7% smaller than in the measured structure from which it began. The calculation leaves out thermal and zero-point expansion.", "The strongest bonds, judged by their lengths, form separate C₉H₅O₂N₂Cl groups, and the shortest contact between those is H–O at 2.39 Å. Between atoms other than H it is C–O at 3.14 Å.", "No moments survive from a start with parallel spins.", "The band gap is direct, at a point near k = (−0.31, 0.33, 0.42). The valence bands are as high at the zone-boundary point k = (0, 0.5, 0.5), to within 0.01 eV. The conduction bands are as low at a point near k = (0.59, 0.35, 0.41), to within 0.01 eV. Here k is in the reciprocal axes of the conventional cell."]}, "run_times": {"relaxation_and_ground_state": ["The learned potential PET-MAD, first guess at the structure, which DFT may not use (38 atoms): 20 s on 4 vCPUs (Intel Xeon).", "r²SCAN+rVV10 single point, 2 runs (38 atoms, 24 k-points, spin-polarised): 10 to 12 s each on 16 vCPUs (AMD EPYC).", "r²SCAN+rVV10 relaxation, 5 runs (38 atoms): from 10 s (32 k-points, 2 steps) to 35 s (24 k-points, 17 steps) on 16 vCPUs (AMD EPYC), summing to 1.7 min.", "r²SCAN+rVV10 single point with band energies, 2 runs (38 atoms, 32 k-points): 11 s (bands at 32 k-points) and 16 s (bands at 78 k-points) on 16 vCPUs (AMD EPYC).", "Together these used 41 vCPU-minutes."]}}